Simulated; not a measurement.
{"formula": "TbBi2O4I", "space_group": "P4/mmm", "property": "electric field gradients and quadrupole couplings", "method": {"name": "r²SCAN", "program": "our DFT code", "known_error": "In our tests on 74 crystals, 83 quadrupole couplings of various elements lay typically 10% from the measured ones, and within 25% four times in five, though small ones can be far off."}, "notes": ["The gradients are for atoms at rest. Vzz is the tensor's principal value of largest size. A coupling is the size of eQVzz/h, for the isotope's tabulated quadrupole moment Q (Stone, IAEA, INDC(NDS)-0833, 2021, and for Bi arXiv:2503.19488). The gradients are calculated with harder PAW data than usual, which can change the gradients at elements other than Bi by about a tenth.", "Spin–orbit coupling is left out, which can move the gradients at and beside Bi and I. In our tests it moved some heavy elements' by next to nothing, and Bi's in Bi₂Se₃ by over half.", "Any hyperfine field from the 4f moments of Tb is left out.", "The remaining notes are on the crystal's structure and ground state.", "Tb is calculated as trivalent, with its 4f electrons held in the core, so their moment and levels are left out. Its PAW file is pslibrary's, regenerated with an added f projector that was set by agreement with VASP.", "The gap in r²SCAN is typically 20 to 30% too narrow, by our tests.", "With spin–orbit coupling a gap in r²SCAN is usually too narrow, so it needn't be nearer the real one than the gap without.", "The ground state's values with spin–orbit coupling are our DFT code's without it, plus the changes that VASP finds in r²SCAN, since our DFT code can't add it with our PAW files that hold 4f electrons in the core."], "caution": "Some of these results are doubtful; see the notes after them.", "structure": {"cell": {"a": 3.918, "c": 9.684}, "sites": [["Tb", "1a", 0, 0, 0], ["Bi", "2h", 0.5, 0.5, 0.2549], ["O", "4i", 0, 0.5, 0.1426], ["I", "1b", 0, 0, 0.5]], "relaxed_in": "r²SCAN", "starting_structure": "a measured one from the Crystallography Open Database"}, "values": {"sites": {"Tb": {"Vzz_1e21_V_per_m2": null}, "Bi": {"Vzz_1e21_V_per_m2": -20.4, "asymmetry": 0.0, "Vzz_axis": "along c", "isotope": "209Bi", "quadrupole_coupling_size_MHz": 208, "highest_NQR_line_MHz": 34.6}, "O": {"Vzz_1e21_V_per_m2": 6.73, "asymmetry": 0.81, "isotope": "17O", "quadrupole_coupling_size_MHz": 4.17, "highest_NQR_line_MHz": 1.14}, "I": {"Vzz_1e21_V_per_m2": 13.4, "asymmetry": 0.0, "isotope": "127I", "quadrupole_coupling_size_MHz": 223, "highest_NQR_line_MHz": 66.8}}}, "ground_state": {"method": "r²SCAN", "program": "our DFT code", "energy_above_hull_meV_per_atom": 0, "magnetic_order_without_4f_moments": "none"}, "notes_on_the_results": {"notes": ["In 10²¹ V/m², Vzz comes out as −3.37 (asymmetry 0.00) at Tb. That isn't given as a value, since the 4f electrons are frozen as a round shell, which leaves out their own gradient.", "By Löwdin's projections, Bi's p orbital along the axis of Vzz holds 0.68 electrons, and the two across it 0.55 each on average. These counts move charge from anions to cations, so they compare only between sites with like neighbours, and to about 0.03 electron. In our tests an imbalance of under 0.2 electron followed the gradient poorly.", "Where the asymmetry is near 1, Vzz's sign and axis say little.", "The remaining notes are on the crystal's structure and ground state.", "The ground state's band edges weren't searched for again with spin–orbit coupling, so its gap with that may be too wide."]}, "run_times": {"this_property": ["Our DFT code, r²SCAN single point with electric field gradients (8 atoms, 256 k-points, 800 eV cutoff): 10 s on 4 vCPUs (AMD EPYC).", "Our DFT code, r²SCAN single point (8 atoms, 256 k-points): 11 s on 4 vCPUs (AMD EPYC).", "Together these used 84 vCPU-seconds."]}}